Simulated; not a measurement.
{"formula": "BaZnSiO4", "space_group": "P6_3", "property": "surface energy and band edges", "of": {"face": "(1 0 -1 2)", "terminations": ["O (out of 4 O), with O at 0.36 Å, half a plane of Si2O2 at 0.90 Å, BaZnO3 (out of Ba2ZnO5) at 1.25 Å, Zn at 1.41 Å, O at 1.80 Å, SiO2 at 2.06 Å, Si (out of SiO) at 2.19 Å and Ba2O2 at 2.44 Å beneath it as cut", "O (out of SiO), with BaO2 (out of Ba2ZnO5) at 1.07 Å, half a plane of Si2O2 at 1.37 Å, O at 1.61 Å, 2 Zn at 2.05 Å, 3 O (out of 4 O) at 2.29 Å and Ba2Si2O2 at 2.55 Å beneath it as cut"]}, "method": {"name": "r²SCAN on a slab", "program": "dft"}, "notes": ["The cut isn't flat, but goes round some atoms.", "The cut breaks 12.2 Ba–O (2.71 to 3.03 Å) and 6.1 Zn–O (1.94 to 1.96 Å) bonds per nm², for the two new faces together.", "The slab's two sides differ, so its energy and stress are their means, and any pair of numbers is in the order of the terminations.", "The slab is bare and stoichiometric. A learned potential (PET-OMat) chose its cut.", "The remaining notes are on the crystal's structure and ground state.", "The gap in r²SCAN is typically 20 to 30% too narrow, by our tests."], "caution": "Some of these results are doubtful; see the notes after them.", "structure": {"cell": {"a": 9.097, "c": 8.727}, "sites": [["Ba", "2a", 0, 0, 0], ["Ba", "2b", "1/3", "2/3", 0.0291], ["Ba", "2b", "1/3", "2/3", 0.5301], ["Zn", "6c", 0.0107, 0.3299, 0.2171], ["Si", "6c", 0.0119, 0.3399, 0.8185], ["O", "6c", 0.0657, 0.3486, 0.9979], ["O", "6c", 0.0882, 0.2344, 0.7297], ["O", "6c", 0.0957, 0.5349, 0.757], ["O", "6c", 0.1945, 0.7616, 0.3009]], "relaxed_in": "r²SCAN", "starting_structure": "a calculated one from the Materials Project", "slab": {"atoms": 210, "thickness_A": 19.1, "surface_cell": {"a": 9.1, "b": 18.01, "gamma": 90.0}}}, "values": {"mean_surface_energy_J_per_m2": null, "ionisation_energy_eV": null, "electron_affinity_eV": null}, "ground_state": {"method": "r²SCAN", "program": "dft", "energy_above_hull_meV_per_atom": 10, "magnetic_order": "none"}, "notes_on_the_results": {"notes": ["Those differ slightly, which adds to the error of any difference between the runs, and can by itself fail a check.", "As cut, the slab has an electric field inside, from a polar cut or from charge that passes between its sides, and it wasn't relaxed. Another termination of this face needn't have one. Such a field tilts a slab's levels, and makes its energy depend on its thickness. So its figures are unreliable, and none is given as a value."], "on_the_method": {"known_error": "None applies, since it gives no value."}}, "run_times": {"this_property": ["The learned potential PET-OMat, first guess at the structure, which DFT may not use (42 atoms): 9 s on 4 vCPUs (AMD EPYC).", "The learned potential PET-OMat, screening and relaxations of candidate slabs, 6 runs: from 1.9 min (at most 128 atoms, 1 face) to 12 min (at most 200 atoms, 5 faces) on 16 vCPUs, summing to 36 min.", "r²SCAN relaxation in a fixed cell, 4 runs (4 k-points, cell with vacuum): from 76 s (84 atoms, 7 steps) to 6.2 min (210 atoms, 7 steps) on 16 vCPUs (Intel Xeon), summing to 11 min.", "r²SCAN single point, 5 runs: from 37 s (42 atoms, 3×3×3 k-mesh) to 2.5 min (84 atoms, 9 k-points, cell with vacuum) on 4 vCPUs (Intel Xeon), summing to 6.8 min.", "r²SCAN single point, 17 runs: from 28 s (126 atoms, 2 k-points, cell with vacuum) to 36 min (210 atoms, 18 k-points, cell with vacuum) on 16 vCPUs (Intel Xeon), summing to 1.9 h.", "r²SCAN single point (42 atoms, 288 k-points): 4 s on one H100 GPU.", "r²SCAN single point with band energies, 2 runs (bands at 14 k-points, cell with vacuum): 2.7 min (126 atoms, 9 k-points) and 8.3 min (210 atoms, 6 k-points) on 16 vCPUs (Intel Xeon).", "r²SCAN single point with band energies, 2 runs (42 atoms, bands at 1 k-point): 25 s (12 k-points) and 43 s (3×3×3 k-mesh) on 4 vCPUs (Intel Xeon).", "r²SCAN single point, 2 runs (126 atoms, cell with vacuum): 4.2 min (9 k-points) and 9.4 min (36 k-points) on 16 vCPUs (Intel Xeon).", "HSE06 single point with band energies (42 atoms, 12 k-points, bands at 2 k-points): 46 s on 16 vCPUs (Intel Xeon).", "HSE06 single point (126 atoms, 2 k-points, cell with vacuum): 2.4 min on 16 vCPUs (Intel Xeon).", "Together these used 50 vCPU-hours and 4 s of an H100.", "These runs were for 8 cuts of its faces together."]}}